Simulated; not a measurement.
{"material": "ZrO2 with Si on 6.25% of the cation sites, with the dopants filling adjacent cation planes in turn, normal to the polar phase's c axis, stress-free", "series": ["ZrO2 with 2 Si on cation sites, in a cell of 32 formula units, stress-free: the dopants' arrangement changes", "ZrO2 with 2 X on cation sites, in a cell of 32 formula units, with the dopants filling adjacent cation planes in turn, normal to the polar phase's c axis, stress-free: the element X changes", "ZrO2 with n Si on cation sites, in a cell of 32 formula units, with the dopants filling adjacent cation planes in turn, normal to the polar phase's c axis, stress-free: the number n changes"], "method": "Plane-wave PAW DFT in our DFT code, with static nuclei, in a neutral periodic cell of 32 formula units, Zr30Si2O64. Structures were searched with the learned potential PET-MAD, which also proposed the steps, and relaxed on r²SCAN+rVV10's forces at the k-point (¼, ¼, ¼). Values in r²SCAN, PBEsol and LDA are each relaxed again in that functional, on its own lattice, and HSE06's are single points on the r²SCAN+rVV10 structures. Energies, gaps and charges are taken on four k-points that include Γ, after a search for lower electronic states, which also tries spin in the main method, and in the others if the gap is narrow. A gap is between the last filled and the first empty level there, a defect's included. The smooth cutoff is centred at 570 eV, or 510 eV in HSE06. The cell's edges are free and its angles held. The polar phase's long axis is a, its polar and spacer layers alternate along b, and its polar axis is c. Space groups are those of the pure oxides. The starting state was tested for a plateau by relaxing its atoms further, towards 0.001 eV/Å, and then its cell if they moved, and any fall of over 0.5 meV per formula unit was kept. The reversed states and any minimum on a route weren't tested so. Coordinations are Hoppe's effective ones, with their weighted bond lengths. The dopants' and vacancies' sites aren't searched again in the reversed state, so it can differ in energy. Uniform reversal is a climbing elastic band on which the rows of anions along c are held in step, as is the ions' net shift along a and b. The atoms are otherwise free. A barrier is its top over the starting state. That top wasn't tested for a second unstable direction, so a lower way may lie beside it. The polarisation is half the charge that a reversal moves along c, by Berry phases. Those phases, and the images' and the reversed state's energies, are at (¼, ¼, ¼). The steepest slope is the field along c at which the band's own path would run downhill throughout. Nothing is relaxed in a field, so it only estimates the intrinsic coercive field. Real films switch by nuclei and moving walls, at lower fields. The free path holds no atoms, and its barrier depends on the cell's size. It was searched with PET-MAD, on which its way between the saddles rests. The other methods have only the saddle that is highest in the main one.", "known_errors": ["The checks against measurements give mean differences, for r²SCAN+rVV10 unless another method is named. Our marks were set beforehand. A value's is in brackets, and changes between compositions or stresses have to be within 50% of their size, with 80% going the right way.", "The polarisation by the tetragonal route, against spontaneous ones inferred from Y-doped HfO2 films: 12% off on 3 values (mark 20%). This met our marks.", "That polarisation, against √3 times the remanent one of (111) HfO2 films with Ce, Y or Zr: 2.1 times as large on 5 values (mark 20%); the changes are 46% off; 2 of 2 go the right way. This missed our marks. A remanent value counts only the part of a film that is polar and switches.", "The steepest slope of a uniform reversal's energy against its polarisation, on the route where it's least, against the coercive fields along c of (111) HfO2 films with Ce, Y or Zr: 7.7 times as large on 5 values (mark 50%). This missed our marks. Films switch by nuclei and moving walls.", "Barriers have no measured values. Other dopants weren't checked, nor the effects of vacancies or strain.", "VASP's r²SCAN+rVV10 differs by 4% on 22 barriers (of 74 meV per formula unit on average).", "In undoped crystals, on 24 barriers (of 106 meV per formula unit on average), the differences from the RPA are 5% for r²SCAN+rVV10, 7% for r²SCAN, 5% for PBEsol, 9% for LDA and 12% for HSE06.", "The free path is searched twice, the second time harder, and the lower sound one is kept. ", "Our DFT code warns that the Berry phases' mesh is coarse, but 2×2×4 k-points changed 15 polarisations by 0.3% at most.", "Another quasi-random arrangement of the dopants changed 48 uniform barriers by 11% on average, and 37 meV per formula unit at most."], "doubts": ["Some of these results are doubtful; see the notes after them."], "starting_state": {"r²SCAN+rVV10": {"a_b_c_A": [5.302, 5.039, 5.064], "volume_per_cation_site_A3": 33.82, "by_element": {"Si": {"coordination": 4.7, "bond_A": 1.736, "bader_charge_e": 3.3}, "Zr": {"coordination": 6.4, "bond_A": 2.132, "bader_charge_e": 2.69}, "O": {"coordination": 3.0, "bond_A": 2.082, "bader_charge_e": -1.36}}, "mean_anion_shifts_from_fluorite_A": {"tetragonal_along_a": 0.391, "polar_along_c": 0.252, "antipolar_along_c": 0.255}}, "gap_eV": {"r²SCAN+rVV10": 4.1, "HSE06": 5.24}}, "uniform_reversal": {"by the tetragonal structure": {"motion": "The threefold oxygens go back through their fluorite sites, and the same layers end polar.", "barrier_meV_per_formula_unit": {"r²SCAN+rVV10": 3.1, "r²SCAN": 2.5, "PBEsol": 5.3, "HSE06": 3.0}, "polarisation_uC_per_cm2": {"r²SCAN+rVV10": 44.6, "r²SCAN": 42.5, "PBEsol": 46.4}, "steepest_slope_as_a_field_there_and_back_MV_per_cm": {"r²SCAN+rVV10": [30.4, 16.7], "r²SCAN": [19.5, 18.4], "PBEsol": [27.0, 13.7]}, "reversed_state's_energy_meV_per_formula_unit": {"r²SCAN+rVV10": -19.8, "r²SCAN": -20.3, "PBEsol": -20.7}, "r²SCAN+rVV10": {"tetragonal_minimum": "yes", "note": "A structure on the way lies below both polar states, so they're only metastable against it.", "anions'_mean_travel_against_the_cations_A": 0.478, "effective_charge_of_an_anion_over_that_travel_e": -1.97, "images": {"charge_switched_uC_per_cm2": [0.0, 7.4, 12.9, 21.3, 29.5, 37.6, 46.9, 56.8, 63.7, 72.2, 80.3, 84.3, 89.2], "energy_meV_per_formula_unit": [0.0, 3.2, -0.5, -16.8, -36.0, -54.9, -64.3, -42.1, -26.3, -15.3, -10.9, -14.9, -19.8], "largest_force_left_eV_per_A": 0.07}}, "top": {"r²SCAN+rVV10": {"a_b_c_A": [5.285, 5.059, 5.069], "volume_per_cation_site_A3": 33.88, "by_element": {"Si": {"coordination": 4.1, "bond_A": 1.7, "bader_charge_e": 3.29}, "Zr": {"coordination": 6.3, "bond_A": 2.128, "bader_charge_e": 2.69}, "O": {"coordination": 2.9, "bond_A": 2.075, "bader_charge_e": -1.36}}, "mean_anion_shifts_from_fluorite_A": {"tetragonal_along_a": 0.374, "polar_along_c": 0.209, "antipolar_along_c": 0.19}}, "gap_eV": {"r²SCAN+rVV10": 4.37, "HSE06": 5.51}}}, "with the layers changing roles": {"motion": "The spacer layers turn polar as the polar ones turn into spacers. Halfway is the Pbcn structure, or the tetragonal one where the antipolar shift vanishes.", "barrier_meV_per_formula_unit": {"r²SCAN+rVV10": 8.1, "HSE06": 9.9}, "polarisation_uC_per_cm2": {"r²SCAN+rVV10": 40.4, "PBEsol": 42.4}, "steepest_slope_as_a_field_there_and_back_MV_per_cm": {"r²SCAN+rVV10": [4.0, 11.1], "PBEsol": [2.2, 7.1]}, "reversed_state's_energy_meV_per_formula_unit": {"r²SCAN+rVV10": -29.3, "PBEsol": -27.9}, "antipolar_shift_near_halfway_A": {"r²SCAN+rVV10": 0.0, "PBEsol": 0.01}, "r²SCAN+rVV10": {"note": "A structure on the way lies below both polar states, so they're only metastable against it.", "anions'_mean_travel_against_the_cations_A": 0.434, "effective_charge_of_an_anion_over_that_travel_e": -1.97, "images": {"charge_switched_uC_per_cm2": [0.0, 14.1, 25.4, 34.4, 41.2, 44.9, 46.9, 46.5, 46.0, 52.7, 61.7, 71.3, 80.9], "energy_meV_per_formula_unit": [0.0, 8.1, -8.6, -23.5, -34.2, -37.5, -37.9, -37.9, -37.8, -35.8, -31.0, -27.7, -29.3], "largest_force_left_eV_per_A": 0.06}}, "top": {"r²SCAN+rVV10": {"a_b_c_A": [5.269, 5.069, 5.063], "volume_per_cation_site_A3": 33.8, "by_element": {"Si": {"coordination": 4.0, "bond_A": 1.698, "bader_charge_e": 3.29}, "Zr": {"coordination": 6.2, "bond_A": 2.127, "bader_charge_e": 2.69}, "O": {"coordination": 2.9, "bond_A": 2.074, "bader_charge_e": -1.36}}, "mean_anion_shifts_from_fluorite_A": {"tetragonal_along_a": 0.356, "polar_along_c": 0.169, "antipolar_along_c": 0.141}}, "gap_eV": {"r²SCAN+rVV10": 4.41, "HSE06": 5.55}}}, "across the cation planes": {"motion": "The threefold oxygens go on through a plane of cations, by the Pbcm structure. That moves charge the opposite way to the other two routes.", "barrier_meV_per_formula_unit": {"r²SCAN+rVV10": 148.4, "r²SCAN": 162.8, "PBEsol": 148.8, "HSE06": 181.7}, "polarisation_uC_per_cm2": {"r²SCAN+rVV10": 73.0, "r²SCAN": 74.6, "PBEsol": 72.3}, "steepest_slope_as_a_field_there_and_back_MV_per_cm": {"r²SCAN+rVV10": [15.9, 15.9], "r²SCAN": [16.5, 16.5], "PBEsol": [17.3, 17.2]}, "reversed_state's_energy_meV_per_formula_unit": {"r²SCAN+rVV10": 0.0, "r²SCAN": 0.0, "PBEsol": 0.0}, "r²SCAN+rVV10": {"anions'_mean_travel_against_the_cations_A": 0.761, "effective_charge_of_an_anion_over_that_travel_e": -2.03, "images": {"charge_switched_uC_per_cm2": [0.0, 8.6, 19.6, 34.0, 50.6, 73.0, 95.5, 112.3, 126.8, 137.6, 146.1], "energy_meV_per_formula_unit": [0.0, 7.5, 35.1, 82.0, 126.4, 148.1, 126.2, 81.6, 34.4, 7.3, 0.0], "largest_force_left_eV_per_A": 0.04}}, "top": {"r²SCAN+rVV10": {"a_b_c_A": [5.301, 4.968, 4.997], "volume_per_cation_site_A3": 32.9, "by_element": {"Si": {"coordination": 4.2, "bond_A": 1.704, "bader_charge_e": 3.27}, "Zr": {"coordination": 6.2, "bond_A": 2.13, "bader_charge_e": 2.67}, "O": {"coordination": 2.9, "bond_A": 2.069, "bader_charge_e": -1.36}}, "mean_anion_shifts_from_fluorite_A": {"tetragonal_along_a": 0.384, "polar_along_c": 0.624, "antipolar_along_c": 0.625}}, "gap_eV": {"r²SCAN+rVV10": 3.67, "HSE06": 4.81}}}}, "easiest_uniform_route": {"r²SCAN+rVV10": "by the tetragonal structure", "HSE06": "by the tetragonal structure"}, "lowest_free_path_found": {"search": "PET-MAD relaxed 14 paths, towards 3 reversed states. The one that was kept, by its r²SCAN+rVV10 top, began as the route with the layers changing roles, taken as a moving front. It has 1 high summit in PET-MAD, of which r²SCAN+rVV10 refined 1.", "barrier_meV_per_formula_unit": {"r²SCAN+rVV10": 0.8, "r²SCAN": 0.4, "PBEsol": 2.6, "HSE06": 0.4}, "PET-MAD": {"deepest_well_on_the_way_under_both_polar_states_meV_per_formula_unit": 29}, "r²SCAN+rVV10": {"barrier_eV_per_cell": 0.03, "barrier_over_the_lowest_uniform_one": 0.26, "rows_of_oxygen_at_the_top": {"under a fifth of the way": 16, "on their way": 0, "over four fifths of the way": 0}}, "top": {"r²SCAN+rVV10": {"a_b_c_A": [5.299, 5.046, 5.068], "volume_per_cation_site_A3": 33.87, "by_element": {"Si": {"coordination": 4.3, "bond_A": 1.71, "bader_charge_e": 3.29}, "Zr": {"coordination": 6.4, "bond_A": 2.131, "bader_charge_e": 2.69}, "O": {"coordination": 3.0, "bond_A": 2.079, "bader_charge_e": -1.36}}, "mean_anion_shifts_from_fluorite_A": {"tetragonal_along_a": 0.388, "polar_along_c": 0.246, "antipolar_along_c": 0.236}}, "gap_eV": {"r²SCAN+rVV10": 4.23, "HSE06": 5.38}}}, "changes": {"from": "ZrO2 with Si on 6.25% of the cation sites, stress-free", "the barrier to uniform reversal with the layers changing roles, in meV per formula unit": {"r²SCAN+rVV10": -5.0, "HSE06": -4.5, "methods_agree_on_the_sign": "yes among these, but the polar phase isn't kept in LDA, and there is no value in r²SCAN and PBEsol", "note": "The other case's record lists a doubt on this."}, "the barrier to uniform reversal across the cation planes, in meV per formula unit": {"r²SCAN+rVV10": -19.9, "r²SCAN": -17.6, "PBEsol": -20.7, "HSE06": -17.2, "methods_agree_on_the_sign": "yes among these, but the polar phase isn't kept in LDA"}, "the barrier on the lowest free path found, in meV per formula unit": {"r²SCAN+rVV10": -3.6, "r²SCAN": -3.5, "PBEsol": -3.1, "HSE06": -4.1, "methods_agree_on_the_sign": "yes among these, but the polar phase isn't kept in LDA", "note": "The other case's record lists a doubt on this."}, "the polarisation that reverses across the cation planes, in μC/cm²": {"r²SCAN+rVV10": -6.9, "r²SCAN": -6.7, "PBEsol": -6.7, "methods_agree_on_the_sign": "yes among these, but the polar phase isn't kept in LDA"}}, "r²SCAN+rVV10_structure_at_the_top_by_the_tetragonal_structure": {"cell_A": [[10.57, 0.0, 0.0], [0.0, 10.117, 0.0], [0.0, 0.0, 10.139]], "fractional_positions": {"Si": "0.0206 0.0011 0.0053; 0.7071 0.7217 0.9696", "Zr": "0.0174 0.0083 0.5015; 0.9951 0.2353 0.2437; 0.9852 0.2447 0.7566; 0.0138 0.5076 0.0112; 0.0110 0.5076 0.5077; 0.9893 0.7526 0.2498; 0.9836 0.7652 0.7724; 0.2440 0.0115 0.2532; 0.2333 0.0051 0.7577; 0.2616 0.2491 0.0083; 0.2662 0.2439 0.5044; 0.2400 0.5085 0.2558; 0.2338 0.5038 0.7486; 0.2618 0.7443 0.0019; 0.2591 0.7400 0.5015; 0.5061 0.0015 0.0091; 0.5201 0.0098 0.5035; 0.4979 0.2467 0.2542; 0.4899 0.2411 0.7509; 0.5049 0.5006 0.0039; 0.5213 0.5066 0.5001; 0.4876 0.7479 0.2575; 0.4794 0.7454 0.7433; 0.7432 0.9957 0.2467; 0.7408 0.0063 0.7625; 0.7592 0.2516 0.0052; 0.7716 0.2403 0.4945; 0.7485 0.5128 0.2506; 0.7451 0.5030 0.7529; 0.7685 0.7463 0.5077", "O": "0.1522 0.1436 0.1365; 0.1177 0.1400 0.3809; 0.1421 0.1416 0.6362; 0.0832 0.1205 0.8970; 0.0896 0.3926 0.1600; 0.1819 0.4027 0.4198; 0.0768 0.3974 0.6650; 0.1678 0.3907 0.9089; 0.1459 0.6430 0.1340; 0.1104 0.6375 0.3813; 0.1417 0.6385 0.6311; 0.0996 0.6392 0.8849; 0.0685 0.9120 0.1441; 0.1757 0.8975 0.4092; 0.0763 0.9008 0.6655; 0.1680 0.8972 0.9200; 0.3968 0.1167 0.1325; 0.3674 0.1104 0.3805; 0.3926 0.1070 0.6315; 0.3471 0.1118 0.8844; 0.3399 0.3604 0.1626; 0.4314 0.3476 0.4197; 0.3280 0.3467 0.6696; 0.4258 0.3450 0.9171; 0.3969 0.6173 0.1294; 0.3635 0.6114 0.3782; 0.3901 0.6070 0.6250; 0.3527 0.6066 0.8793; 0.3262 0.8545 0.1646; 0.4284 0.8468 0.4257; 0.3187 0.8461 0.6709; 0.4229 0.8477 0.9152; 0.6473 0.1376 0.1267; 0.6179 0.1403 0.3786; 0.6454 0.1393 0.6298; 0.5974 0.1206 0.8790; 0.5864 0.4058 0.1666; 0.6812 0.3997 0.4147; 0.5788 0.4021 0.6699; 0.6683 0.4025 0.9162; 0.6552 0.6497 0.1061; 0.6155 0.6370 0.3661; 0.6428 0.6373 0.6247; 0.5991 0.6399 0.8743; 0.5703 0.9077 0.1797; 0.6804 0.9023 0.4231; 0.5749 0.9017 0.6740; 0.6785 0.8763 0.9356; 0.9131 0.1009 0.0964; 0.8693 0.1055 0.3650; 0.8936 0.1095 0.6241; 0.8333 0.1525 0.8562; 0.8345 0.3415 0.1693; 0.9349 0.3438 0.4138; 0.8291 0.3537 0.6559; 0.9117 0.3827 0.9009; 0.9062 0.5926 0.1533; 0.8602 0.6059 0.3957; 0.8957 0.6124 0.6517; 0.8329 0.6541 0.9023; 0.8259 0.8360 0.1856; 0.9329 0.8457 0.4265; 0.8234 0.8500 0.6736; 0.9298 0.9107 0.9070"}}, "notes_on_the_results": {"doubts": ["In LDA, the polar phase relaxed to a structure nearer to the tetragonal phase. It ended 0.22 Å rms from the pure tetragonal phase, with 0 atoms over 0.7 Å from its sites, and 15% of the way to the monoclinic phase.", "In r²SCAN+rVV10 the band by the tetragonal structure passes through a structure 44 meV per formula unit below both polar states. The barrier that is given counts from the start, and the climb out of that structure is larger.", "In r²SCAN, the reversed state of the route with the layers changing roles relaxed to a structure nearer to the tetragonal phase. It ended 0.23 Å rms from the pure tetragonal phase, with 0 atoms over 0.7 Å from its sites, and 12% of the way to the antipolar phase.", "The structure found as the top of the route with the layers changing roles lies no higher than an end of its path in PBEsol (0.0 meV per formula unit), so it's no top there, and isn't given as a barrier.", "In PET-MAD the free path passes through a structure 29 meV per formula unit below both polar states. The barrier that is given counts from the start, and the climb out of that structure is larger."]}, "run_times": ["tighter r²SCAN+rVV10 relaxations of the phases in our DFT code, 4 runs (96 atoms): 52 to 154 s each on 8 vCPUs (AMD EPYC, Intel Xeon).", "one route's r²SCAN+rVV10 relaxations and elastic bands in our DFT code, with starts and steps from PET-MAD, 4 runs (96 atoms): 883 to 3,102 s each on 8 vCPUs (AMD EPYC, Intel Xeon).", "a search for paths with PET-MAD, and its r²SCAN+rVV10 saddles in our DFT code, 2 runs (96 atoms): 670 to 2,251 s each on 16 vCPUs (Intel Xeon).", "r²SCAN+rVV10 single points in our DFT code, with a search for lower electronic states and Bader charges (96 atoms): 3,737 s on 8 vCPUs (Intel Xeon).", "the phases, bands and saddle relaxed again in r²SCAN, in our DFT code, with steps from PET-MAD (96 atoms): 2,014 s on 8 vCPUs (AMD EPYC).", "tighter r²SCAN relaxations of the phases in our DFT code (96 atoms): 273 s on 8 vCPUs (Intel Xeon).", "r²SCAN single points in our DFT code, with a search for lower electronic states (96 atoms): 465 s on 8 vCPUs (AMD EPYC).", "the phases, bands and saddle relaxed again in PBEsol, in our DFT code, with steps from PET-MAD (96 atoms): 2,091 s on 8 vCPUs (AMD EPYC).", "tighter PBEsol relaxations of the phases in our DFT code (96 atoms): 559 s on 8 vCPUs (Intel Xeon).", "PBEsol single points in our DFT code, with a search for lower electronic states (96 atoms): 418 s on 8 vCPUs (Intel Xeon).", "the phases, bands and saddle relaxed again in LDA, in our DFT code, with steps from PET-MAD (96 atoms): 1,226 s on 8 vCPUs (Intel Xeon).", "tighter LDA relaxations of the phases in our DFT code (96 atoms): 224 s on 8 vCPUs (Intel Xeon).", "LDA single points in our DFT code, with a search for lower electronic states (96 atoms): 118 s on 8 vCPUs (Intel Xeon).", "HSE06 single points in our DFT code, with a search for lower electronic states (96 atoms): 53 s on one H100.", "r²SCAN+rVV10 single points in our DFT code, with a search for lower electronic states and Berry phases (96 atoms): 1,365 s on 8 vCPUs (AMD EPYC).", "r²SCAN single points in our DFT code, with a search for lower electronic states and Berry phases (96 atoms): 2,708 s on 8 vCPUs (Intel Xeon).", "PBEsol single points in our DFT code, with a search for lower electronic states and Berry phases (96 atoms): 906 s on 8 vCPUs (Intel Xeon)."]}